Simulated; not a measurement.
{"formula": "Mg5Zn4Ga", "space_group": "P4/mmm", "property": "electric field gradients and quadrupole couplings", "method": {"name": "r²SCAN", "program": "dft", "known_error": "In our tests on 74 crystals, 83 quadrupole couplings of various elements lay typically 10% from the measured ones, and within 25% four times in five, though small ones can be far off."}, "notes": ["The gradients are for atoms at rest. Vzz is the tensor's principal value of largest size. A coupling is the size of eQVzz/h, for the isotope's tabulated quadrupole moment Q (Stone, IAEA, INDC(NDS)-0833, 2021). A site's number counts its element's sites in the structure's order."], "caution": "Some of these results are doubtful; see the notes after them.", "values": {"sites": {"Mg1": {"Vzz_1e21_V_per_m2": 0.0}, "Mg2": {"Vzz_1e21_V_per_m2": 0.12, "asymmetry": 0.0, "isotope": "25Mg", "quadrupole_coupling_size_MHz": 0.56, "highest_NQR_line_MHz": 0.168}, "Mg3": {"Vzz_1e21_V_per_m2": 0.04, "asymmetry": 0.0, "isotope": "25Mg", "quadrupole_coupling_size_MHz": 0.196, "highest_NQR_line_MHz": 0.059}, "Zn1": {"Vzz_1e21_V_per_m2": -0.01}, "Zn2": {"Vzz_1e21_V_per_m2": 0.49, "asymmetry": 0.0, "isotope": "67Zn", "quadrupole_coupling_size_MHz": 1.43, "highest_NQR_line_MHz": 0.43}, "Ga": {"Vzz_1e21_V_per_m2": -1.17, "asymmetry": 0.0, "Vzz_axis": "along c", "isotope": "69Ga", "quadrupole_coupling_size_MHz": 4.84, "highest_NQR_line_MHz": 2.42}}}, "structure": {"cell": {"a": 3.25, "c": 16.689}, "sites": [["Mg", "1a", 0, 0, 0], ["Mg", "2g", 0, 0, 0.198], ["Mg", "2g", 0, 0, 0.3953], ["Zn", "2h", 0.5, 0.5, 0.0995], ["Zn", "2h", 0.5, 0.5, 0.2957], ["Ga", "1d", 0.5, 0.5, 0.5]], "relaxed_in": "r²SCAN", "starting_structure": "a calculated one from the Alexandria database"}, "ground_state": {"method": "r²SCAN", "program": "dft", "energy_above_hull_meV_per_atom": 71, "magnetic_order": "none"}, "notes_on_the_results": {"notes": ["At Ga, a coarser mesh of k-points changes the gradient by 8%.", "By Löwdin's projections, Ga's p orbital along the axis of Vzz holds 1.21 electrons, and the two across it 0.93 each on average. These counts move charge from anions to cations, so they compare only between sites with like neighbours, and to about 0.03 electron. In our tests such counts followed large changes of a gradient, but not always those of about 10%.", "At Mg1, Vzz is under 0.005 in size, and is counted as zero.", "At Mg2, Mg3, Zn1 and Zn2, a coarser mesh of k-points may change the gradient by up to a quarter, or by 0.04 × 10²¹ V/m² where it is small.", "At Zn1 the asymmetry comes out as 0.00, and 67Zn's coupling and highest NQR line as 0.019 and 0.006 MHz. Only Vzz is given as a value, and it shows only that the gradient is near zero, since in a metal so small a one may be mostly the k-mesh's noise."]}, "run_times": {"this_property": ["r²SCAN single point with electric field gradients, 2 runs (10 atoms): 11 s (1,176 k-points) and 15 s (2,352 k-points) on 16 vCPUs (AMD EPYC).", "r²SCAN single point (10 atoms, 484 k-points): 20 s on 4 vCPUs (AMD EPYC).", "Together these used 8.3 vCPU-minutes."]}}